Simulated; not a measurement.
{"formula": "CsMg4Sb2As", "space_group": "P4/mmm", "property": "relaxed structure and formation energy", "method": {"name": "r²SCAN+rVV10", "program": "dft"}, "notes": ["A learned potential took the relaxation's first steps, and DFT finished it. No distortion of lower symmetry was looked for, except any that an order of spins or orbitals brings, so the crystal may be unstable against one.", "The values with spin–orbit coupling rest on a further run, with no atom moved. All the others leave it out.", "The hull is built from a list of measured and predicted phases of these elements, in the same method. Most of those were relaxed by a learned potential and then loosely by DFT, which in a few left the potential's cell as it was.", "The formation energy is relative to bcc Cs, hcp Mg, rhombohedral Sb and grey As.", "Our list of phases has no other structure of this formula, so none was compared.", "The gap in r²SCAN+rVV10 is typically 20 to 30% too narrow, by our tests.", "With spin–orbit coupling a gap in r²SCAN+rVV10 is usually too narrow, so it needn't be nearer the real one than the gap without."], "structure": {"cell": {"a": 4.621, "c": 11.14}, "sites": [["Cs", "1a", 0, 0, 0], ["Mg", "4i", 0, 0.5, 0.3505], ["Sb", "2h", 0.5, 0.5, 0.2107], ["As", "1b", 0, 0, 0.5]], "relaxed_in": "r²SCAN+rVV10", "before_relaxation": {"source": "a calculated one from the Open Quantum Materials Database", "space_group": "P4/mmm", "cell": {"a": 4.662, "c": 11.342}, "sites": [["Cs", "1a", 0, 0, 0], ["Mg", "4i", 0, 0.5, 0.3516], ["Sb", "2h", 0.5, 0.5, 0.2118], ["As", "1b", 0, 0, 0.5]]}}, "values": {"formation_energy_eV_per_atom": -0.689, "energy_above_hull_meV_per_atom": 24, "cohesive_energy_eV_per_atom": 2.78, "band_gap_eV": 1.21, "gap_is_direct": true, "least_direct_gap_eV": 1.21, "density_g_per_cm3": 3.83, "volume_Å3_per_atom": 29.73, "magnetic_order": "none", "formation_energy_with_spin_orbit_eV_per_atom": -0.689, "band_gap_with_spin_orbit_eV": 1.04, "least_direct_gap_with_spin_orbit_eV": 1.04, "dimensions_of_bonding": 3, "is_polar": false, "nearest_neighbours_Å": {"Mg–Sb": 2.79, "Mg–As": 2.85, "Cs–Sb": 4.02}, "neighbours": {"Cs": "8 Sb at 4.02 Å, 8 Mg at 4.54 Å and 4 Cs at 4.62 Å", "Mg": "2 Sb at 2.79 Å, 2 As at 2.85 Å and 5 Mg (4 at 3.27 and 1 at 3.33 Å)", "Sb": "4 Mg at 2.79 Å and 4 Cs at 4.02 Å", "As": "8 Mg at 2.85 Å [AsMg₈ cube]"}, "lowest_mixture_of_other_formulas": [{"formula": "Cs2Mg5Sb4", "space_group": "Cmcm", "share_of_atoms": 0.688, "formation_energy_eV_per_atom": -0.683, "structure_is_by_analogy": true}, {"formula": "Mg3As2", "space_group": "Ia-3", "share_of_atoms": 0.312, "formation_energy_eV_per_atom": -0.78, "structure_is_from": "the Materials Project"}], "energy_above_that_mixture_meV_per_atom": 24}, "notes_on_the_results": {"notes": ["No moments survive from a start with parallel spins.", "The band gap is direct, at Γ."], "on_the_method": {"known_error": "On compounds with a large volume per atom in our tests, it missed measured formation enthalpies by 0.06 eV per atom and volumes by 1.7% on average. Its competing phases and elements may have used any of our builds. Put on one zero, their energies agreed within 0.13 meV per atom in nine of ten, but about one magnetic run in fifty ended in another state."}}, "run_times": {"relaxation_and_ground_state": ["The learned potential PET-MAD, first guess at the structure, which DFT may not use (8 atoms): 10 s on 4 vCPUs (Intel Xeon).", "r²SCAN+rVV10 single point, 3 runs (8 atoms): from 11 s (36 k-points, spin-polarised) to 15 s (32 k-points) on 4 vCPUs (Intel Xeon), summing to 38 s.", "r²SCAN+rVV10 relaxation (8 atoms, 36 k-points, 4 steps): 11 s on 4 vCPUs (Intel Xeon).", "r²SCAN+rVV10 single point with band energies, 2 runs (8 atoms, 36 k-points): 16 s (bands at 15 k-points) and 33 s (bands at 40 k-points) on 4 vCPUs (Intel Xeon).", "r²SCAN+rVV10+SOC single point with band energies, 2 runs (8 atoms, 32 k-points): 7 s (with a search for the band edges over many further k-points) and 8 s (bands at 9 k-points) on 16 vCPUs (Intel Xeon).", "Together these used 11 vCPU-minutes."]}}